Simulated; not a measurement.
{"formula": "MgI2", "space_group": "P-3m1", "property": "relaxed structure and ground state", "method": {"name": "PBE0", "program": "dft", "in_general": "The crystal is relaxed with density functional theory in a plane-wave PAW code, using PBE0, a hybrid functional with a quarter of exact exchange, with spin. DFT starts from a learned potential's guess (PET-MAD or PET-OMat) where that lies near the starting structure, and from the starting structure too where the guess goes far. A few collinear magnetic orders are tried wherever a moment survives, and the relaxation keeps the starting symmetry unless such an order lowers it. All this is at 0 K, for perfectly ordered crystals, without zero-point energy, spin–orbit coupling, a Hubbard U or long-range dispersion forces. Here r²SCAN relaxes each crystal first and searches its magnetic orders. PBE0 then relaxes it again on a coarser k-mesh, and its energy is corrected to the usual mesh by the change that r²SCAN shows between the two. In HSE06, where we tested it, that leaves an error of about 2 meV per atom in an insulator, and up to 20 in a metal. Where both functionals give a crystal no moments and a gap of over 0.15 eV, and r²SCAN shows that the coarser mesh displaces its structure, that is corrected in the same way.", "caveats": ["Spin–orbit coupling, which is left out, may narrow this gap. In our tests on 207 iodides, pooled over methods from PBE and r²SCAN to hybrids and G₀W₀, it took 0.2 eV off the gap in the median, and up to 0.5."]}, "values": {"volume_Å3_per_atom": 38.83, "density_g_per_cm3": 3.96, "formation_energy_eV_per_atom": -1.222, "band_gap_eV": 5.32, "least_direct_gap_eV": 5.5, "magnetic_order": "none"}, "structure": {"cell": {"a": 4.177, "c": 7.71}, "sites": [["Mg", "1a", 0, 0, 0], ["I", "2d", "1/3", "2/3", 0.2151]], "relaxed_in": "PBE0", "starting_structure": "a measured one from the Crystallography Open Database", "before_relaxation": {"space_group": "P-3m1", "cell": {"a": 4.154, "c": 6.862}, "sites": [["Mg", "1a", 0, 0, 0], ["I", "2d", "1/3", "2/3", 0.2424]]}}, "measured": ["Measured at 150 K: a = 4.154 Å and c = 6.862 Å (Brogan et al., Acta Crystallographica C, 2003; COD 2013551). The relaxed volume is 13.6% larger. In the measured cell, the relaxed fractional coordinates put every atom within 0.19 Å of its measured place."], "notes_on_the_results": {"notes": ["Relaxed MgI₂: space group P-3m1, 3 atoms in the primitive cell, 38.83 Å³ per atom, 3.96 g/cm³", "Neighbours: Mg has 6 I at 2.93 Å [MgI₆ octahedron]. I has 3 Mg at 2.93 Å.", "The strongest bonds, judged by their lengths, form layers, and the shortest contact between those is I–I at 5.01 Å.", "Formation energy: −1.222 eV per atom, from hcp Mg (space group P6_3/mmc) and solid I₂ (space group Cmce).", "Magnetism: no moments.", "r²SCAN had relaxed the crystal to 36.31 Å³ per atom.", "Band gap (PBE0): 5.32 eV, indirect, from Γ to L. The least direct gap is 5.50 eV, at Γ. Spin–orbit coupling, which is left out, may narrow this gap. In our tests on 207 iodides, pooled over methods from PBE and r²SCAN to hybrids and G₀W₀, it took 0.2 eV off the gap in the median, and up to 0.5. On this structure r²SCAN's gap is 4.27 eV, and its least direct gap is 4.59 eV."]}, "run_times": {"this_calculation": ["r²SCAN single point, 3 runs (3 atoms): from 2 s (36 k-points) to 3 s (375 k-points) on 4 vCPUs (AMD EPYC), summing to 8 s.", "r²SCAN relaxation, 2 runs (3 atoms): 4 s (144 k-points, 6 steps) and 5 s (450 k-points, 3 steps) on 4 vCPUs (AMD EPYC).", "PBE0 relaxation, 2 runs (3 atoms, 36 k-points): 6 s (2 steps) and 15 s (7 steps) on 16 vCPUs (AMD EPYC).", "r²SCAN single point with band energies, 2 runs (3 atoms, 108 k-points): 3 s (bands at 70 k-points) and 3 s (bands at 9 k-points) on 4 vCPUs (AMD EPYC).", "PBE0 single point with band energies (3 atoms, 75 k-points, bands at 2 k-points): 7 s on 16 vCPUs (AMD EPYC).", "Together these used 9.0 vCPU-minutes."]}}